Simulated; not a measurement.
{"formula": "Li2LaCeO2Se2", "space_group": "P4mm", "property": "magnetic ground state among collinear orders", "method": {"name": "r²SCAN", "program": "dft", "known_error": "On compounds of Ce, Yb and the actinides in our tests, it told rightly whether a magnet has a net moment or is an antiferromagnet in 29 of 41, and gave moments to 30 of 43 that have no magnetic order. Its competing phases and elements may have used any of our builds. Put on one zero, their energies agreed within 0.13 meV per atom in nine of ten, but about one magnetic run in fifty ended in another state."}, "notes": ["The moments are spins alone, and a site's is that within a sphere whose radius is about 0.4 of its atom's shortest bond.", "r²SCAN leaves the 4f electron of trivalent Ce at the Fermi level, which can make an insulator a metal. A partly filled 4f shell has several states in r²SCAN, and a calculation can end in one that is up to 0.1 eV per atom above the lowest.", "The moment on Ce is the spin alone, without the orbital moment, which opposes the spin and is usually larger."], "caution": "Some of these results are doubtful; see the notes after them.", "structure": {"cell": {"a": 4.072, "c": 9.053}, "sites": [["Li", "2c", 0.5, 0, 0], ["La", "1a", 0, 0, 0.3679], ["Ce", "1b", 0.5, 0.5, 0.6347], ["O", "2c", 0.5, 0, 0.5037], ["Se", "1a", 0, 0, 0.8306], ["Se", "1b", 0.5, 0.5, 0.1714]], "relaxed_in": "r²SCAN", "starting_structure": "a calculated one from the Open Quantum Materials Database"}, "values": {"magnetic_order": "antiferromagnetic", "kind_of_order_is_decided_in_this_method": false, "net_moment_μB_per_formula_unit": 0.0, "site_moments_μB": {"Ce": [0.93, -0.93]}, "list_of_orders": [{"order": "the ground state's order (spins opposed in 3/4 of the Ce–Ce pairs at 4.06 Å and none at 9.07 Å)", "energy_meV_per_magnetic_atom": -86}, {"order": "parallel spins", "energy_meV_per_magnetic_atom": 0}, {"order": "spins opposed in none of the Ce–Ce pairs at 4.06 Å and all at 9.07 Å", "energy_meV_per_magnetic_atom": 0.1}, {"order": "spins opposed in half of the Ce–Ce pairs at 4.06 Å and all at 9.07 Å", "energy_meV_per_magnetic_atom": 2.3}, {"order": "spins opposed in all of the Ce–Ce pairs at 4.06 Å and all at 9.07 Å", "energy_meV_per_magnetic_atom": 4.4}]}, "ground_state": {"method": "r²SCAN", "program": "dft", "energy_above_hull_meV_per_atom": 0}, "notes_on_the_results": {"notes": ["By their coarse meshes of k-points, the list's energies can be several meV off.", "The magnetic order is undecided, since the states that were compared may fill their orbitals differently. The values are for the one that ends lowest. Spins are opposed in 3/4 of the Ce–Ce pairs at 4.07 Å and in half at 5.76 Å. The spins form (210) layers 1.8 Å apart, two up and two down.", "This is the lowest state found from eight collinear starts. The list's distances and energies, per Ce, are from rougher runs with fewer k-points, on the structure relaxed from parallel spins. With the two compared states relaxed and with the full k-points, this state lies 90 meV per Ce below parallel spins. The list leaves out further states, from +2.5 up.", "In our runs on such 4f spins, the parallel order and the best opposed one mostly lie within a few meV, so a difference this large probably comes from another filling of the 4f orbitals. So the order is in doubt.", "In its magnetic order, a distortion shifts atoms by up to 0.01 Å, which is averaged out in the structure that is given.", "Beside the open 4f shell of trivalent Ce, the gap in r²SCAN usually opens at the 4f levels, and one of this size was typically a third of HSE06's in our tests."]}}